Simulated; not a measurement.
{"formula": "InPuCl5", "space_group": "C2/c", "property": "refractive index and optical absorption", "method": {"name": "r²SCAN+rVV10 by independent particles, moved to HSE06's gap, without excitons, local fields, phonons or spin–orbit coupling", "program": "dft", "known_error": "We have no test on magnets, and in our tests on 54 other crystals with direct gaps over 1.2 eV, it missed the refractive index measured below the gap by 3% on average."}, "notes": ["Spin–orbit coupling, which is left out, splits a partly filled f shell, and may change the gap and this spectrum markedly.", "The onsets share the error of HSE06's gap. We have no test on such magnets, and in our tests on four magnetic dioxides of actinides HSE06 missed the measured gap by 0.3 eV on average.", "Coordinates of k are in the reciprocal axes of the conventional cell.", "The remaining notes are on the crystal's structure and ground state.", "A partly filled 5f shell has several states in r²SCAN, and a calculation can end in one that is up to 0.1 eV per atom above the lowest, with another gap and another ranking of the magnetic orders.", "r²SCAN puts the filled 5f levels of plutonium too high and the empty ones too low, so the real gap may be much wider than r²SCAN's, as it was by 1.5 to 2 eV in our tests of three dioxides.", "r²SCAN+rVV10 can choose the wrong magnetic order, or give one to a crystal that really has none."], "caution": "Some of these results are doubtful; see the notes after them.", "values": {"refractive_index_at_long_wavelengths": 2.15, "electronic_permittivity": 4.62, "refractive_index_at_589_nm": 1.99, "refractive_index_at_589_nm_by_polarisation": {"at 39° from c": 1.97, "along b": 1.97, "at 15° from a": 2.04}, "birefringence_at_long_wavelengths": 0.146, "birefringence_at_589_nm": 0.074, "abbe_number": null, "onset_of_direct_absorption_at_1_per_μm_eV": 1.44, "onset_above_band_gap_eV": 0.08, "onset_of_direct_absorption_at_10_per_μm_eV": 1.47, "direct_absorption_at_589_nm_per_μm": 9.9, "efficiency_of_an_ideal_solar_cell_0.5_μm_thick_by_direct_absorption_percent": 30.2}, "structure": {"cell": {"a": 11.335, "b": 7.364, "c": 10.837, "beta": 114.13}, "sites": [["In", "4e", 0, 0.4948, 0.25], ["Pu", "4a", 0, 0, 0], ["Cl", "4e", 0, 0.0422, 0.25], ["Cl", "8f", 0.1102, 0.3116, 1.0269], ["Cl", "8f", 0.2128, 0.1645, 0.6271]], "relaxed_in": "r²SCAN+rVV10", "starting_structure": "a guess, made by putting other elements into a known structure and scaling its cell"}, "ground_state": {"method": "r²SCAN+rVV10", "program": "dft", "energy_above_hull_meV_per_atom": 226, "magnetic_order": "ferromagnetic", "kind_of_order_is_decided_in_this_method": false}, "notes_on_the_results": {"notes": ["Every transition is moved up by 0.87 eV, which makes the least direct gap 1.44 eV, as in HSE06. The band gap in HSE06 is 1.36 eV, and without phonons nothing is absorbed between the two.", "The transition across r²SCAN+rVV10's least direct gap, at a point near k = (0, 0.53, 0), is weak: its Kane energy 2|p|²/m is 0.05 eV, as a mean over polarisations. No transition at that point up to 3.0 eV higher has a mean Kane energy of 1 eV. But absorption is strong just above that gap, so the transition across the least direct gap doesn't describe the edge.", "The polarisations' onsets lie close together: their spread, from where one reaches 1 per μm to where all do, is 0.01 eV.", "Up to 8 eV, the mean ε₂, smoothed by 0.1 eV, has 5 peaks, of which the lowest in energy and the most prominent are 2.7 at 1.5 eV, 1.7 at 2.1 eV, 5.0 at 6.0 eV and 3.8 at 7.7 eV.", "Light of 589 nm lies above the direct gap, so the index there is the real part of a complex one, which we haven't tested and which can change fast with the wavelength. The mean index doesn't rise from 656 nm to 486, where it is 2.18 and 2.01, so it has no Abbe number.", "Sunlight (AM1.5G) offers 34.4 mA/cm² above the band gap of 1.36 eV, of which a film 500 nm thick on a mirror, with no reflection at its front, absorbs 30.9 by direct transitions. With only the radiative loss of a perfect absorber with that gap, a film's efficiency would be 30.2%. That is as uncertain as the absorption near the edge.", "The shift exceeds the gap that it corrects, so the strength of the absorption near the edge is uncertain. Where that absorption is strong, the index is uncertain too, even at long wavelengths. In a magnet one shift for all transitions is crude, and those within an ion's own shell, which colour many such crystals, are missing. With Pu, spin–orbit coupling could lower the edge by anything from almost nothing to about 1.2 eV, and no value from this spectrum is corrected for that. If p, d or f levels of Pu form a band edge, spin–orbit coupling mixes them, which can brighten a weak or forbidden transition, though not one that parity forbids. r²SCAN+rVV10 misplaces the f levels of Pu, so the transitions from or to them are unreliable.", "The remaining notes are on the crystal's structure and ground state.", "The crystal's relaxation moved far from the starting structure.", "Started from a learned potential's guess instead, DFT relaxes the crystal into another form, with space group P-1 and 29.06 Å³ per atom, which is 24 meV per atom lower, and which the energy above the hull doesn't count.", "The ground state's moments on plutonium are the spins alone, without the orbital moments that spin–orbit coupling brings. The real moments on plutonium, and their order, may be quite different, or they may vanish.", "The magnetic order is undecided, since the lowest states are too close to rank with confidence."]}, "run_times": {"this_property": ["HSE06 single point with band energies, 2 runs (14 atoms, 18 k-points, bands at 6 k-points, spin-polarised): 9.3 to 25 min each on 16 vCPUs (Intel Xeon).", "PBEsol+U single point, 2 runs (14 atoms, 9 k-points, spin-polarised): 19 to 35 s each on 4 vCPUs (Intel Xeon).", "PBEsol+U search for the lowest filling of the orbitals (14 atoms, 9 k-points, spin-polarised, light settings): 2.5 min on 4 vCPUs (Intel Xeon).", "r²SCAN+rVV10 single point with independent-particle optics, 2 runs (14 atoms, 128 k-points, spin-polarised): 98 s (1 k-point for the optics, 47 empty bands) and 14 min (97 empty bands, k·p interpolation between the k-points) on 16 vCPUs.", "Together these used 14 vCPU-hours."]}}